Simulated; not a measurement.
{"formula": "Sc4BiSb3", "space_group": "I4/mmm", "property": "Bader charges", "method": {"name": "r²SCAN+rVV10, with Bader's analysis of the density", "program": "our DFT code", "known_error": "In our tests on over 100 crystals, our DFT code's and VASP's mean charges of an element differed by 0.01 e in the median, and by about 0.3 e at most, in perchlorates, where our DFT code's match a calculation with all the electrons."}, "notes": ["A Bader charge is not an oxidation state: in a salt it's usually smaller, and in an alloy it also counts how the atoms share the space.", "Our own script averages the atoms' charges, and gives any maximum of the density on a bond between two like atoms of a non-metal or metalloid to those atoms.", "Electrons between the atoms, as in an electride, count as an atom's unless the density has a maximum there.", "The values leave out spin–orbit coupling."], "values": {"mean_charges_e": {"Sc": 1.57, "Bi": -1.49, "Sb": -1.6}, "mean_basin_volumes_Å3": {"Sc": 12.3, "Bi": 39.1, "Sb": 38.7}}, "structure": {"cell": {"a": 5.892, "c": 11.774}, "sites": [["Sc", "4c", 0, 0.5, 0], ["Sc", "4e", 0, 0, 0.2529], ["Bi", "2a", 0, 0, 0], ["Sb", "2b", 0, 0, 0.5], ["Sb", "4d", 0, 0.5, 0.25]], "relaxed_in": "r²SCAN+rVV10", "starting_structure": "a calculated one from the Alexandria database"}, "ground_state": {"method": "r²SCAN+rVV10", "program": "our DFT code", "energy_above_hull_meV_per_atom": 5, "magnetic_order": "none"}, "run_times": {"this_property": ["Our DFT code, r²SCAN+rVV10 single point with Bader charges (8 atoms, 432 k-points): 21 s on 4 vCPUs (AMD EPYC)."]}}